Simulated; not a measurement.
{"formula": "FeNi2PdPt", "space_group": "P2_1/m", "property": "electric field gradients and quadrupole couplings", "method": {"name": "r²SCAN", "program": "our DFT code", "known_error": "These runs use our DFT code's usual PAW data, as the ground state did."}, "notes": ["The gradients are for atoms at rest. Vzz is the tensor's principal value of largest size. A coupling is the size of eQVzz/h, for the isotope's tabulated quadrupole moment Q (Stone, IAEA, INDC(NDS)-0833, 2021). A site's number counts its element's sites in the structure's order.", "Spin–orbit coupling is left out, which can move the gradients at and beside Pt. In our tests it moved some heavy elements' by next to nothing, and Bi's in Bi₂Se₃ by over half.", "We haven't compared a gradient at Pt with measurement, so the known error doesn't cover it.", "The gradients are those of the magnetic state, whose order, uneven filling of the orbitals or slight distortion can give a site a gradient or an asymmetry that the structure's symmetry forbids. Where it makes a site's atoms differ, the largest is given. An NQR line leaves out the hyperfine field of that order, which would split it.", "The remaining notes are on the crystal's structure and ground state.", "r²SCAN puts the magnetic metals Cr, Fe and Co too low in energy beside many of their compounds, so one that has been made can seem unstable, most of all where that element is among its competing phases.", "r²SCAN can give a metal moments that are too large, or that the real one lacks, and can choose the wrong order."], "caution": "Some of these results are doubtful; see the notes after them.", "structure": {"cell": {"a": 4.463, "b": 4.265, "c": 7.104, "beta": 107.99}, "sites": [["Fe", "2e", 0.237, 0.25, 0.3195], ["Ni", "2e", 0.4093, 0.25, 0.6765], ["Ni", "2e", 0.8293, 0.25, 0.497], ["Pd", "2e", 0.6184, 0.25, 0.1184], ["Pt", "2e", -0.0011, 0.25, 0.8736]], "relaxed_in": "r²SCAN", "starting_structure": "a calculated one from the Alexandria database"}, "values": {"sites": {"Fe": {"Vzz_1e21_V_per_m2": -0.94, "asymmetry": 0.28}, "Ni1": {"Vzz_1e21_V_per_m2": 3.69, "asymmetry": 0.56, "isotope": "61Ni", "quadrupole_coupling_size_MHz": 14.4, "highest_NQR_line_MHz": 7.59}, "Ni2": {"Vzz_1e21_V_per_m2": 3.16, "asymmetry": 0.1, "isotope": "61Ni", "quadrupole_coupling_size_MHz": 12.4, "highest_NQR_line_MHz": 6.2}, "Pd": {"Vzz_1e21_V_per_m2": 1.32, "asymmetry": 0.64, "isotope": "105Pd", "quadrupole_coupling_size_MHz": 21.1, "highest_NQR_line_MHz": 5.94}, "Pt": {"Vzz_1e21_V_per_m2": 4.9, "asymmetry": 0.42, "Vzz_axis": "towards a neighbouring Ni"}}}, "ground_state": {"method": "r²SCAN", "program": "our DFT code", "energy_above_hull_meV_per_atom": 100, "magnetic_order": "ferromagnetic"}, "repeats": [{"of": "a calculation of field gradients", "report": ["Electric field gradients at Pt, by VASP in r²SCAN, for the crystal at rest. Vzz is the tensor's principal value of largest size, in 10²¹ V/m², and η its asymmetry. Every atom is held where it was in our DFT code's calculation of the field gradients.", "Pt: Vzz = +5.63 at 72° to its shortest bond (to Ni) and η = 0.19.", "Vzz at other sites: Fe −0.77, Ni1 +3.29, Ni2 +2.70, Pd +1.12.", "Spin–orbit coupling is left out, which can move the gradients at and beside Pt.", "The number of sites follows from the structure, which the repeat holds, so it isn't checked.", "In our repeats of about 150 crystals, VASP's gradients of over 10²¹ V/m² at Os to Hg differed in size from those of our DFT code by a median 19%, and were the larger four times in five."]}], "notes_on_the_results": {"notes": ["By Löwdin's projections in our DFT code, Pt's d orbitals hold 9.07 electrons, and dxy + dx²−y² − (dxz + dyz)/2 − dz² is 0.00, with z along the axis of Vzz. These counts move charge from anions to cations, so they compare only between sites with like neighbours, and to about 0.03 electron. A positive imbalance makes Vzz more positive, but uneven p orbitals, which aren't counted, often outweigh it.", "The gradient at Pd and Pt is what is left of large parts that cancel. In our repeats of gradients over 0.3 × 10²¹ V/m² that passed our other checks, our DFT code's and VASP's sizes differed by over a quarter at 3 of 36 sites of Pd.", "The gradient at Ni1 and Ni2 is less sure than the known error says. In our repeats of gradients over 0.3 × 10²¹ V/m² that passed our other checks, our DFT code's and VASP's sizes differed by over a quarter at 17 of 48 sites of Ni, against 4% of the sites of most other elements.", "At Fe, Ni1, Ni2 and Pd, a coarser mesh of k-points may change the gradient by up to a quarter, or by 0.04 × 10²¹ V/m² where it is small."]}, "run_times": {"this_property": ["Our DFT code, r²SCAN single point with electric field gradients (10 atoms, 3,042 k-points, spin-polarised): 6.5 min on 16 vCPUs (Intel Xeon).", "Our DFT code, r²SCAN single point with electric field gradients on a coarser k-mesh as a check (10 atoms, 1,500 k-points, spin-polarised): 3.1 min on 16 vCPUs (Intel Xeon).", "Our DFT code, r²SCAN single point (10 atoms, 672 k-points, spin-polarised): 2.2 min on 16 vCPUs (Intel Xeon).", "Together these used 3.2 vCPU-hours."]}}